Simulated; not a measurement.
{"formula": "Mg2Pt3CuSi4", "space_group": "P-4m2", "property": "electric field gradients and quadrupole couplings", "method": {"name": "r²SCAN", "program": "dft", "known_error": "These runs use's own PAW data, which differ from the ground state's."}, "notes": ["The gradients are for atoms at rest. Vzz is the tensor's principal value of largest size. A coupling is the size of eQVzz/h, for the isotope's tabulated quadrupole moment Q (Stone, IAEA, INDC(NDS)-0833, 2021). A site's number counts its element's sites in the structure's order.", "Spin–orbit coupling is left out, which can move the gradients at and beside Pt. In our tests it moved some heavy elements' by next to nothing, and Bi's in Bi₂Se₃ by over half."], "caution": "Some of these results are doubtful; see the notes after them.", "values": {"sites": {"Mg": {"Vzz_1e21_V_per_m2": 0.45, "asymmetry": 0.05, "isotope": "25Mg", "quadrupole_coupling_size_MHz": 2.16, "highest_NQR_line_MHz": 0.649}, "Pt1": {"Vzz_1e21_V_per_m2": -12.8, "asymmetry": 0.0, "Vzz_axis": "along c"}, "Pt2": {"Vzz_1e21_V_per_m2": -25.0, "asymmetry": 0.18, "Vzz_axis": "along c (towards a neighbouring Si)"}, "Cu": {"Vzz_1e21_V_per_m2": 1.86, "asymmetry": 0.0, "isotope": "63Cu", "quadrupole_coupling_size_MHz": 9.91, "highest_NQR_line_MHz": 4.95}, "Si1": {"Vzz_1e21_V_per_m2": -1.65, "asymmetry": 0.0}, "Si2": {"Vzz_1e21_V_per_m2": -2.0, "asymmetry": 0.0}, "Si3": {"Vzz_1e21_V_per_m2": -2.46, "asymmetry": 0.67}}}, "structure": {"cell": {"a": 3.859, "c": 10.648}, "sites": [["Mg", "2g", 0, 0.5, 0.2349], ["Pt", "1a", 0, 0, 0], ["Pt", "2g", 0, 0.5, 0.6384], ["Cu", "1b", 0.5, 0.5, 0], ["Si", "1c", 0.5, 0.5, 0.5], ["Si", "1d", 0, 0, 0.5], ["Si", "2g", 0, 0.5, 0.862]], "relaxed_in": "r²SCAN", "starting_structure": "a calculated one from the Alexandria database"}, "ground_state": {"method": "r²SCAN", "program": "dft", "energy_above_hull_meV_per_atom": 98, "magnetic_order": "none"}, "notes_on_the_results": {"notes": ["By Löwdin's projections in the DFT code, Pt1's d orbitals hold 9.05 electrons, and dxy + dx²−y² − (dxz + dyz)/2 − dz² is 0.00, with z along the axis of Vzz; Pt2's d orbitals hold 9.02 electrons, and dxy + dx²−y² − (dxz + dyz)/2 − dz² is +0.04, with z along the axis of Vzz. These counts move charge from anions to cations, so they compare only between sites with like neighbours, and to about 0.03 electron. A positive imbalance makes Vzz more positive, but uneven p orbitals, which aren't counted, often outweigh it.", "The gradient at Pt1 and Pt2 is what is left of large parts that cancel.", "At Mg, Cu, Si1, Si2 and Si3, a coarser mesh of k-points may change the gradient by up to a quarter, or by 0.04 × 10²¹ V/m² where it is small.", "We haven't compared a gradient at Pt1 and Pt2 with measurement, so the known error doesn't cover it."]}, "run_times": {"this_property": ["r²SCAN single point with electric field gradients (10 atoms, 2,420 k-points): 62 s on 4 vCPUs (Intel Xeon).", "r²SCAN single point with electric field gradients on a coarser k-mesh as a check (10 atoms, 1,152 k-points): 26 s on 4 vCPUs (Intel Xeon).", "r²SCAN single point (10 atoms, 588 k-points): 43 s on 4 vCPUs (Intel Xeon).", "Together these used 8.7 vCPU-minutes."]}}